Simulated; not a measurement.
{"material": "amorphous SiO₂/largely crystalline HfO₂ with an oxide layer of 50% Mo and 50% Ti", "family": "dipole layers between amorphous silica and largely crystalline hafnia", "design": {"dopant": "Mo", "codopant": "Ti", "share": 50}, "added_cations_1e14_per_cm2": {"Mo": 3.63, "Ti": 3.63}, "method": "Learned potentials made this structure. NEP89 quenched the two films, and PET-MAD relaxed them, and then, with every mass set to 25 u, melted the middle of the stack at 5000 K, held it at 3200 K for 4.5 ps, cooled it to 1400 K in 9 ps and then to 100 K, and relaxed it. r²SCAN at 500 eV (PAW, Γ point, dipole correction) then relaxed it for up to 12 steps, towards 0.12 eV/Å. Atoms tagged 0 stayed where the potentials put them, and those tagged 2 moved as one body. The undoped stacks' and crystalline oxides' values were calculated beforehand in the DFT code, with the same PAW files. A threshold shift is the vacuum step of a blank, which is the same stack with a layer of HfO₂, less this stack's.", "check_against_measurements": "This method missed its check: for six elements, differences between mean shifts were 0.32 V off, where 0.25 was allowed and predicting no change gives 0.44. That supports a large change's direction, and not its size. The other quantities are unchecked. No measured shift was compared for Mo. Measured with Ti alone, in other stacks: about +0.25 V for 1 nm of its oxide (Maeng et al., Applied Physics Letters 96, 082905, 2010).", "limits": "There is no silicon channel, gate metal or fixed charge, and the layer was put at the interface by hand. The potentials have no explicit long-range electrostatics. PET-MAD's energies favour large dipoles more than r²SCAN's do, so it probably exaggerates differences between layers. The slab's free faces can set its gap. The melt's height is fixed by an assumed volume for each oxide, which the added thickness mostly repeats.", "note": "This is one small glass. Its step scatters from glass to glass by 0.6 to 1.2 V, depending on the layer, so only the mean of many is a prediction. A state's shares are as the DFT code divides it among the atoms, and another division would give other shares.", "zero_of_the_shifts": "The blank only adds HfO₂ to HfO₂, which should shift nothing, yet its vacuum step lies 0.26 ± 0.05 V from that of the stack with no layer, for an unknown cause. So the zero of these shifts is unsure by about that much, and those from the blank were mostly more negative than the measured ones.", "threshold_shift_of_all_cells_V": {"mean": -0.268, "standard_error": 0.067, "cells": 127, "mean_from_the_stack_with_no_layer": -0.002}, "r2SCAN": {"vacuum_step_hafnia_less_silica_eV": -1.236, "slab_gap_eV": 2.248, "highest_filled_state_shares": {"Si": 0.0, "O": 0.95, "Hf": 0.04, "Mo": 0.0, "Ti": 0.0}, "lowest_empty_state_shares": {"Si": 0.0, "O": 0.35, "Hf": 0.04, "Mo": 0.57, "Ti": 0.04}, "threshold_shift_V": -0.785, "largest_force_left_eV_per_angstrom": 0.087, "dopants": {"Mo": {"effective_coordination_number": 4.21, "oxygen_bond_angstrom": 1.803, "share_of_its_oxygens_on_Si": 0.11, "share_of_its_oxygens_on_Hf": 0.56}, "Ti": {"effective_coordination_number": 4.52, "oxygen_bond_angstrom": 1.871, "share_of_its_oxygens_on_Si": 0.37, "share_of_its_oxygens_on_Hf": 0.53}}, "Si_O_Si_bridges": 42, "oxygens_on_one_Si": 12, "O_O_bonds": 0}, "structure_from_the_learned_potentials": {"cell_angstrom": [10.5, 10.5, 30.0], "elements": "Si O O Si O O Si O O O O O O O O O O O Si Si O Si O O O O Si Si O O Si O O Si Si O Si O Si Si O O O O Si Si O O O O O O O Si Si O O O Si Si Si O O Si O O O Si O O O Si O Hf Hf O Hf O O O Hf O O Hf O O O O O O Hf Hf Hf O O O O Hf O Hf Hf O O Hf Hf O O Hf O Hf Hf O Hf O Hf O Hf O O O O O Hf O O Hf O O O Hf O O O O O O O O O O O Hf O Hf O O O O Mo O O Ti Mo O Mo O O O Ti Ti O O O O O O O O O Ti O Mo", "tags": "1101100101110010011011110110010001000101000001111001001000110110100010101112221221122122211212112222111212211222211211112211221211212112212211121111111111111111111111111111", "positions_angstrom": [[6.141, 10.277, 11.678], [3.448, 6.812, 9.761], [6.627, 9.704, 5.504], [1.519, 0.201, 13.643], [9.198, 6.203, 11.664], [6.718, 4.893, 7.698], [4.509, 2.993, 8.411], [5.873, 2.969, 9.304], [7.6, 8.615, 7.796], [10.443, 10.339, 13.606], [10.454, 5.403, 18.718], [6.59, 9.989, 10.111], [5.556, 5.339, 5.361], [1.045, 4.351, 6.022], [3.72, 9.769, 10.009], [8.348, 3.036, 8.361], [1.243, 9.675, 5.635], [7.583, 4.862, 10.149], [2.105, 6.851, 10.668], [0.204, 8.68, 6.412], [2.44, 10.145, 12.411], [4.812, 2.114, 12.942], [2.611, 5.225, 18.959], [9.434, 6.709, 9.111], [4.457, 6.346, 7.48], [6.09, 2.896, 13.57], [3.466, 9.199, 11.565], [7.862, 9.688, 6.581], [9.864, 2.401, 6.324], [10.001, 3.732, 10.646], [4.021, 10.445, 8.521], [7.293, 3.114, 5.913], [2.915, 6.08, 5.388], [0.983, 3.746, 9.914], [3.371, 5.82, 8.543], [4.822, 3.277, 6.832], [7.117, 3.914, 8.942], [9.087, 9.169, 9.913], [1.555, 5.878, 6.277], [8.332, 6.296, 10.272], [3.652, 4.265, 8.961], [3.831, 10.454, 5.4], [1.917, 5.953, 7.858], [3.85, 1.557, 8.61], [6.113, 4.17, 6.359], [2.021, 2.986, 12.448], [4.986, 9.228, 12.157], [2.818, 7.705, 11.858], [1.894, 4.697, 16.275], [1.891, 1.73, 6.253], [5.171, 9.845, 7.539], [1.563, 1.815, 13.446], [8.015, 0.734, 7.07], [0.844, 2.901, 6.758], [9.245, 7.688, 15.734], [9.223, 9.119, 5.903], [2.683, 10.059, 7.685], [0.941, 3.118, 8.371], [10.209, 8.16, 9.303], [7.545, 8.852, 9.448], [2.395, 0.167, 6.198], [1.495, 5.308, 10.415], [7.94, 7.562, 16.676], [8.362, 2.306, 6.89], [0.936, 7.887, 10.285], [4.749, 7.971, 5.482], [0.517, 7.113, 6.02], [4.431, 6.442, 5.866], [7.176, 7.432, 10.165], [0.293, 8.938, 8.019], [1.044, 4.248, 12.879], [5.069, 9.499, 5.94], [10.467, 0.208, 21.024], [1.04, 2.038, 20.479], [1.8, 9.101, 20.653], [3.734, 9.091, 22.82], [4.852, 7.342, 23.108], [6.217, 0.34, 24.581], [8.596, 9.838, 18.257], [3.733, 5.596, 22.82], [4.849, 0.341, 23.106], [2.588, 2.471, 18.927], [3.707, 9.118, 19.585], [7.515, 9.085, 24.209], [3.734, 2.093, 22.818], [2.458, 7.167, 20.477], [8.985, 5.588, 22.82], [6.261, 2.085, 22.622], [8.659, 0.335, 24.631], [4.566, 6.317, 16.816], [9.032, 3.683, 19.089], [2.266, 9.09, 24.213], [0.982, 5.749, 20.462], [3.41, 3.843, 24.632], [10.366, 8.733, 16.252], [5.014, 3.954, 21.048], [8.659, 3.834, 24.63], [4.849, 3.844, 23.106], [8.664, 7.337, 24.637], [7.512, 2.085, 24.207], [1.516, 9.275, 17.096], [7.638, 5.428, 18.814], [10.282, 2.132, 19.047], [2.264, 2.092, 24.208], [6.618, 6.36, 17.39], [0.968, 3.842, 24.582], [8.986, 9.085, 22.82], [3.822, 7.097, 18.856], [2.83, 6.8, 14.518], [10.103, 7.337, 23.112], [10.099, 3.837, 23.107], [1.015, 9.08, 22.629], [7.514, 5.586, 24.209], [4.867, 9.266, 15.607], [6.055, 9.018, 20.317], [3.416, 7.344, 24.639], [9.16, 9.32, 20.037], [7.567, 3.668, 20.651], [2.452, 3.822, 21.031], [7.658, 0.102, 20.673], [6.262, 9.083, 22.625], [6.222, 7.337, 24.582], [7.356, 0.562, 17.42], [3.174, 0.2, 17.436], [6.218, 3.84, 24.58], [2.264, 5.592, 24.212], [5.066, 0.386, 20.999], [1.011, 2.085, 22.624], [2.504, 0.549, 20.508], [6.602, 1.821, 20.44], [6.262, 5.587, 22.624], [7.742, 7.947, 20.37], [1.012, 5.586, 22.626], [10.354, 3.926, 20.903], [6.898, 4.951, 15.812], [3.41, 0.343, 24.631], [8.984, 2.084, 22.816], [5.749, 7.759, 18.553], [0.972, 7.336, 24.587], [0.968, 0.342, 24.582], [2.469, 7.66, 17.432], [6.433, 5.463, 20.506], [5.16, 7.195, 20.963], [10.1, 0.336, 23.107], [9.468, 3.776, 17.018], [5.483, 1.256, 16.427], [0.746, 9.297, 18.967], [3.639, 3.149, 12.55], [3.614, 3.815, 19.663], [1.821, 2.715, 10.844], [9.959, 6.23, 15.683], [3.952, 0.591, 19.25], [6.811, 4.516, 14.091], [4.908, 2.308, 19.251], [3.352, 5.622, 15.604], [8.064, 0.301, 15.507], [8.709, 8.232, 14.302], [10.443, 7.493, 20.912], [8.664, 10.018, 14.006], [0.133, 5.041, 16.882], [4.42, 4.536, 14.779], [5.398, 1.242, 11.716], [5.016, 5.208, 19.038], [7.624, 2.158, 18.573], [5.831, 10.467, 18.699], [2.148, 10.298, 15.147], [7.423, 10.26, 12.655], [6.324, 5.839, 13.197], [8.519, 4.168, 13.482], [9.851, 4.602, 12.232], [4.228, 1.104, 14.08], [4.184, 0.287, 15.758]]}, "structure_after_r2SCAN": {"cell_angstrom": [10.5, 10.5, 30.0], "elements": "Si O O Si O O Si O O O O O O O O O O O Si Si O Si O O O O Si Si O O Si O O Si Si O Si O Si Si O O O O Si Si O O O O O O O Si Si O O O Si Si Si O O Si O O O Si O O O Si O Hf Hf O Hf O O O Hf O O Hf O O O O O O Hf Hf Hf O O O O Hf O Hf Hf O O Hf Hf O O Hf O Hf Hf O Hf O Hf O Hf O O O O O Hf O O Hf O O O Hf O O O O O O O O O O O Hf O Hf O O O O Mo O O Ti Mo O Mo O O O Ti Ti O O O O O O O O O Ti O Mo", "tags": "1101100101110010011011110110010001000101000001111001001000110110100010101112221221122122211212112222111212211222211211112211221211212112212211121111111111111111111111111111", "positions_angstrom": [[6.265, 10.26, 11.615], [3.483, 6.818, 9.751], [6.627, 9.704, 5.504], [1.777, 0.255, 13.604], [9.286, 6.226, 11.632], [6.718, 4.893, 7.698], [4.509, 2.993, 8.411], [5.868, 2.983, 9.308], [7.6, 8.615, 7.796], [10.716, 10.363, 13.48], [11.011, 5.366, 18.468], [6.646, 9.983, 10.039], [5.556, 5.339, 5.361], [1.045, 4.351, 6.022], [3.788, 9.732, 9.98], [8.348, 3.036, 8.361], [1.243, 9.675, 5.635], [7.631, 4.847, 10.14], [2.154, 6.876, 10.668], [0.204, 8.68, 6.412], [2.671, 10.218, 12.361], [4.995, 2.177, 12.8], [3.185, 5.137, 18.746], [9.475, 6.694, 9.09], [4.457, 6.346, 7.48], [6.291, 3.0, 13.312], [3.603, 9.185, 11.539], [7.862, 9.688, 6.581], [9.864, 2.401, 6.324], [10.081, 3.734, 10.665], [4.021, 10.445, 8.521], [7.293, 3.114, 5.913], [2.915, 6.08, 5.388], [1.042, 3.748, 9.91], [3.371, 5.82, 8.543], [4.822, 3.277, 6.832], [7.117, 3.914, 8.942], [9.122, 9.138, 9.923], [1.555, 5.878, 6.277], [8.385, 6.276, 10.27], [3.652, 4.265, 8.961], [3.831, 10.454, 5.4], [1.917, 5.953, 7.858], [3.85, 1.557, 8.61], [6.113, 4.17, 6.359], [2.193, 3.034, 12.407], [5.132, 9.191, 12.104], [2.88, 7.728, 11.852], [2.39, 4.785, 16.005], [1.891, 1.73, 6.253], [5.171, 9.845, 7.539], [1.795, 1.872, 13.442], [8.015, 0.734, 7.07], [0.844, 2.901, 6.758], [9.698, 7.614, 15.477], [9.223, 9.119, 5.903], [2.683, 10.059, 7.685], [0.941, 3.118, 8.371], [10.244, 8.142, 9.305], [7.589, 8.822, 9.436], [2.395, 0.167, 6.198], [1.525, 5.332, 10.422], [8.436, 7.544, 16.478], [8.362, 2.306, 6.89], [0.986, 7.902, 10.277], [4.749, 7.971, 5.482], [0.517, 7.113, 6.02], [4.431, 6.442, 5.866], [7.222, 7.407, 10.158], [0.293, 8.938, 8.019], [1.258, 4.304, 12.86], [5.069, 9.499, 5.94], [11.062, 0.142, 20.807], [1.63, 1.971, 20.253], [2.37, 9.018, 20.441], [4.35, 9.026, 22.602], [5.467, 7.277, 22.891], [6.832, 0.274, 24.363], [9.167, 9.827, 18.016], [4.348, 5.531, 22.602], [5.465, 0.276, 22.888], [3.166, 2.389, 18.742], [4.268, 9.04, 19.4], [8.131, 9.02, 23.992], [4.35, 2.028, 22.6], [3.038, 7.084, 20.293], [9.6, 5.523, 22.603], [6.876, 2.02, 22.405], [9.275, 0.27, 24.414], [5.093, 6.327, 16.65], [9.615, 3.614, 18.864], [2.882, 9.024, 23.996], [1.557, 5.685, 20.223], [4.026, 3.778, 24.415], [10.882, 8.561, 16.026], [5.628, 3.863, 20.818], [9.275, 3.768, 24.412], [5.464, 3.779, 22.888], [9.28, 7.272, 24.42], [8.127, 2.019, 23.989], [1.992, 9.163, 16.884], [8.215, 5.377, 18.594], [10.851, 2.062, 18.841], [2.879, 2.026, 23.991], [7.154, 6.317, 17.203], [1.583, 3.777, 24.364], [9.601, 9.02, 22.602], [4.382, 7.04, 18.665], [3.23, 7.123, 14.49], [10.719, 7.272, 22.894], [10.715, 3.771, 22.889], [1.63, 9.015, 22.411], [8.13, 5.521, 23.992], [5.241, 9.27, 15.295], [6.635, 8.956, 20.112], [4.031, 7.279, 24.422], [9.737, 9.293, 19.792], [8.174, 3.618, 20.441], [3.07, 3.76, 20.847], [8.238, 0.068, 20.442], [6.878, 9.018, 22.407], [6.838, 7.272, 24.365], [7.854, 0.504, 17.231], [3.653, 0.088, 17.29], [6.833, 3.775, 24.363], [2.879, 5.527, 23.994], [5.648, 0.332, 20.784], [1.626, 2.02, 22.407], [3.08, 0.467, 20.323], [7.18, 1.787, 20.233], [6.877, 5.522, 22.406], [8.336, 7.907, 20.128], [1.628, 5.52, 22.409], [10.967, 3.869, 20.669], [7.254, 4.98, 15.604], [4.025, 0.278, 24.413], [9.599, 2.019, 22.599], [6.311, 7.707, 18.377], [1.588, 7.271, 24.37], [1.584, 0.276, 24.364], [2.972, 7.546, 17.245], [7.034, 5.413, 20.286], [5.76, 7.127, 20.763], [10.715, 0.271, 22.889], [10.023, 3.698, 16.789], [5.938, 1.191, 16.255], [1.282, 9.215, 18.764], [3.814, 3.206, 12.423], [4.206, 3.751, 19.472], [1.918, 2.73, 10.816], [10.326, 6.118, 15.372], [4.501, 0.54, 19.062], [7.015, 4.606, 13.88], [5.487, 2.237, 19.034], [3.784, 5.844, 15.436], [8.434, 0.216, 15.305], [9.116, 8.186, 14.076], [11.033, 7.418, 20.7], [8.945, 9.966, 13.781], [0.61, 5.026, 16.622], [4.835, 4.853, 14.451], [5.524, 1.219, 11.62], [5.593, 5.153, 18.838], [8.178, 2.11, 18.358], [6.372, 10.385, 18.49], [2.463, 10.319, 15.06], [7.584, 10.231, 12.536], [6.74, 5.974, 12.956], [8.726, 4.131, 13.363], [10.052, 4.672, 12.209], [4.466, 1.24, 14.019], [4.591, 0.283, 15.606]]}, "run_times": ["melt and quench of 2 cells with the learned potential PET-MAD, 64 runs (172 atoms): 2,129 to 6,232 s each on 4 vCPUs (AMD EPYC, Intel Xeon).", "r²SCAN relaxation, 128 runs (172 atoms): 163 to 1,168 s each on 16 vCPUs (AMD EPYC, Intel Xeon).", "HSE06 single point, 4 runs (172 atoms): 788 to 1,011 s each on 16 vCPUs (AMD EPYC)."]}